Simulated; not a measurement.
{"formula": "MnFe4Al3", "space_group": "P4/mmm", "property": "magnetic moments under pressure", "method": {"name": "r²SCAN, from cells of slightly less and more volume with the shape and atoms relaxed, at 0 K", "program": "dft", "known_error": "In our tests of r²SCAN on three strongly magnetic metals, the net moment's fall with pressure was within 12% of the measured one in two of them, but three times too small in YFe₂, and in 29 crystals whose d ln m/d ln V was 1 or more, another meta-GGA found no magnetic order in half, and typically differed by a factor of two in the rest."}, "notes": ["The remaining notes are on the crystal's structure and ground state.", "r²SCAN puts the magnetic metals Cr, Fe and Co too low in energy beside many of their compounds, so one that has been made can seem unstable, most of all where that element is among its competing phases.", "r²SCAN can give a metal moments that are too large, or that the real one lacks, and can choose the wrong order."], "caution": "The crystal's structure or ground state is in some doubt; see the notes after the results.", "values": {"log_moment_slope_with_log_volume": 0.96, "hydrostatic_bulk_modulus_GPa": 123}, "structure": {"cell": {"a": 2.636, "c": 14.756}, "sites": [["Mn", "1a", 0, 0, 0], ["Fe", "2h", 0.5, 0.5, 0.1272], ["Fe", "2h", 0.5, 0.5, 0.3749], ["Al", "1b", 0, 0, 0.5], ["Al", "2g", 0, 0, 0.2503]], "relaxed_in": "r²SCAN", "starting_structure": "a calculated one from the Alexandria database"}, "ground_state": {"method": "r²SCAN", "program": "dft", "energy_above_hull_meV_per_atom": 107, "magnetic_order": "ferrimagnetic", "kind_of_order_is_decided_in_this_method": false}, "notes_on_the_results": {"notes": ["With 2% less and more volume (steps of 0.02 in ln V), and the shape and atoms relaxed, in the same magnetic order, the pressure changes by +2.55 and −2.36 GPa, which is a bulk modulus of 123 GPa. Each 1% of volume changes a by 0.30% and c by 0.40%.", "The integral of the spin density's size, which is 1.85 μB per atom, changes by −1.97% when squeezed and by +1.88% when stretched, so d ln m/d ln V is 0.96. The net moment changes by −0.020 and +0.012 μB per formula unit.", "The remaining notes are on the crystal's structure and ground state.", "The crystal's relaxation moved far from the starting structure.", "The magnetic order is undecided, since most of the net moment is that of Mn spins, alone or in chains or layers, on which the other spins' couplings largely cancel, and no order was obtained that differs only in that these alternate.", "In its magnetic order, a distortion shifts atoms by up to 0.02 Å, which is averaged out in the structure that is given."]}, "run_times": {"this_property": ["r²SCAN relaxation in a fixed cell, 7 runs (8 atoms, 900 k-points, spin-polarised): from 25 s to 51 s (both of those: 3 steps) on 16 vCPUs (AMD EPYC), summing to 4.5 min."]}}